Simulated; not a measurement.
{"formula": "MgPd5Al6", "space_group": "Cmmm", "property": "optical response and colour of a metal", "method": {"name": "r²SCAN", "program": "dft", "known_error": "In our tests on 21 metals, its reflectance near 633 nm missed the measured one by 4 percentage points in the median, but by 19 to 28 in copper, TiN and AuAl₂, and in an earlier test by 38 in VN."}, "notes": ["The spectrum is that of independent particles, without local fields or spin–orbit coupling. The free electrons' damping isn't calculated, but taken as 0.1 eV. The transitions between bands are smeared by 0.1 eV, and their lifetimes, which would smooth peaks and dips, are left out.", "A reflectance is a flat surface's at normal incidence, and the colour is that of its mirror reflection in daylight. They and ε are means over polarisations. The film is free-standing and has that mean ε, and the sunlight is AM1.5G. The sphere is far smaller than the wavelength, and a value for a range is a mean over photon energy.", "The lowest plasmon is taken as the first energy at which ε₁ rises through zero with an ε₂ under 2, or under 5 if that zero is sharp. The strongest peak of energy loss can lie far higher. Over 8 eV ε₁ often grazes zero, so the plasmon can be many eV wide, and another zero could have counted. Its energy hasn't been tested against measurement."], "values": {"unscreened_plasma_energy_of_free_electrons_eV": 6.29, "least_unscreened_plasma_energy_over_polarisations_eV": 5.94, "polarisation_of_plasmon_and_onset": "along a", "lowest_plasmon_eV": 17.11, "interband_onset_eV": null, "reflectance_percent": {"450 nm": 47, "550 nm": 49, "633 nm": 47, "650 nm": 46}, "permittivity_at_633_nm": {"ε1": -0.77, "ε2": 12}, "interband_ε2": {"0.5 eV": 84, "0.75 eV": 32, "1 eV": 13, "1.25 eV": 7.5, "1.5 eV": 6.3, "2 eV": 12, "3 eV": 11, "5 eV": 6.1}, "plasmonic_quality_−ε1/ε2_at_633_nm": 0.06, "colour_CIELAB": {"L*": 75, "a*": -2, "b*": 1, "C*": 2}, "sunlight_absorbed_by_an_opaque_piece_percent": 34, "daylight_through_a_10_nm_film_percent": 33, "width_of_hyperbolic_range_eV": 0.0, "absorption_of_a_small_sphere_in_water_um2_per_um3": {"400 to 700 nm": 21, "700 to 1350 nm": 7.3}, "mean_interband_ε2_from_800_to_2500_nm": 22}, "structure": {"cell": {"a": 4.328, "b": 13.048, "c": 6.23}, "sites": [["Mg", "2a", 0, 0, 0], ["Pd", "2d", 0, 0, 0.5], ["Pd", "4i", 0, 0.3434, 0], ["Pd", "4j", 0, 0.3327, 0.5], ["Al", "4l", 0, 0.5, 0.2701], ["Al", "8n", 0, 0.1732, 0.2541]], "relaxed_in": "r²SCAN", "starting_structure": "a calculated one from the Alexandria database"}, "ground_state": {"method": "r²SCAN", "program": "dft", "energy_above_hull_meV_per_atom": 78, "magnetic_order": "none"}, "notes_on_the_results": {"notes": ["The free electrons' plasma energy is 6.29 eV (6.9 along a, 5.9 along b and 6.0 along c). The plasmon is given for light polarised along a, where the crystal conducts best. That polarisation's ε₁ first rises through zero at 5.02 eV, but with an ε₂ of 6.0 that is too damped to count as a plasmon. The lowest zero that is sharp, or has little loss, is the plasmon at 17.11 eV.", "Up to 8 eV, the mean ε₂ of the transitions between bands has a local peak of 13 at 2.3 eV. For light polarised along a, the ε₂ of the transitions between bands is already over 1 at 0.3 eV, the lowest energy that is looked at, so no onset is given. A clear window, in which it stays under 1 just above the plasmon, is looked for only where the plasmon lies under 5 eV.", "At 633 nm, depending on the polarisation, it reflects 44% along a, 48% along b and 48% along c, a contrast of 4 points.", "Between 0.5 and 5 eV, a small sphere of it in water absorbs with its most prominent peak at 1.72 eV, where its cross-section for each volume is 22 μm² per μm³ and ε is −5.1 + 6.4i for the polarisation that absorbs most. By 5 eV that cross-section has risen further, to 65. The sphere's plasmon needs ε₁ near −3.5 and a small ε₂.", "From 5.23 eV to 6.23 eV, ε₁ is negative for one polarisation and positive for another, and that is the widest of several such stretches. But to count as hyperbolic it has to be larger in size than ε₂ in both, and no such range is 0.05 eV wide. Within that stretch it comes nearest at 5.36 eV, where ε is 0.35 + 6.5i along a, 0.35 + 6.4i along b and −0.39 + 6.9i along c.", "The remaining notes are on the crystal's structure and ground state.", "The crystal's relaxation began in space group P2/m with 12 atoms in the primitive cell, and ended within 0.03 Å of the higher symmetry of space group Cmmm."]}, "run_times": {"this_property": ["r²SCAN single point with independent-particle optics (12 atoms, 320 k-points, 80-point k-mesh for the optics, 141 bands, k·p interpolation between the k-points): 78 s on 4 vCPUs (AMD EPYC)."]}}